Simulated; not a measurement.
{"formula": "Cr2SeS3", "space_group": "P3m1", "property": "surface energy and band edges", "of": {"face": "(0 0 0 1)", "terminations": ["Se, with Cr at 1.63 Å beneath it as cut", "S, with Cr at 1.44 Å, S at 2.88 Å and S at 5.99 Å beneath it as cut"]}, "method": {"name": "r²SCAN+rVV10 on a slab", "program": "dft"}, "notes": ["The cut breaks no bond between nearest neighbours.", "The slab's two sides differ, so its energy and stress are their means, and any pair of numbers is in the order of the terminations.", "The slab is bare and stoichiometric. A learned potential (PET-OMat) chose its cut.", "The remaining notes are on the crystal's structure and ground state.", "Without a U, the gap in r²SCAN+rVV10 of a compound with moments on an open d shell can be several times too narrow.", "r²SCAN+rVV10 can choose the wrong magnetic order, or give one to a crystal that really has none."], "caution": "Some of these results are doubtful; see the notes after them.", "structure": {"cell": {"a": 3.165, "c": 12.323}, "sites": [["Cr", "1a", 0, 0, 0], ["Cr", "1a", 0, 0, 0.4839], ["Se", "1b", "1/3", "2/3", 0.6163], ["S", "1b", "1/3", "2/3", 0.3693], ["S", "1c", "2/3", "1/3", 0.117], ["S", "1c", "2/3", "1/3", 0.883]], "relaxed_in": "r²SCAN+rVV10", "starting_structure": "a calculated one from the Open Quantum Materials Database", "slab": {"atoms": 48, "thickness_A": 24.6, "surface_cell": {"a": 5.45, "b": 6.36, "gamma": 90.0}}}, "values": {"mean_surface_energy_J_per_m2": null, "ionisation_energy_eV": null, "electron_affinity_eV": null}, "ground_state": {"method": "r²SCAN+rVV10", "program": "dft", "energy_above_hull_meV_per_atom": 227, "magnetic_order": "antiferromagnetic"}, "notes_on_the_results": {"notes": ["Those differ slightly, which adds to the error of any difference between the runs, and can by itself fail a check.", "As cut, the slab seems to have an electric field inside, from a polar cut or from charge that passes between its sides, and it wasn't relaxed. Another termination of this face needn't have one. Such a field tilts a slab's levels, and makes its energy depend on its thickness. So its figures are unreliable, and none is given as a value.", "The remaining notes are on the crystal's structure and ground state.", "A non-collinear magnetic order, of which none was calculated, is likely to be lower.", "In its magnetic order, a distortion strains the crystal by up to 0.5%, which is averaged out in the structure that is given."], "on_the_method": {"known_error": "None applies, since it gives no value."}}, "run_times": {"this_property": ["The learned potential PET-OMat, first guess at the structure, which DFT may not use (24 atoms): 11 s on 4 vCPUs (AMD EPYC).", "The learned potential PET-OMat, screening and relaxations of candidate slabs, 2 runs: 4.0 min (at most 193 atoms, 6 faces) and 4.0 min (at most 96 atoms, 7 faces) on 16 vCPUs.", "r²SCAN+rVV10 single point, 8 runs (spin-polarised): from 12 s (24 atoms, 16 k-points, cell with vacuum) to 2.3 min (48 atoms, 90 k-points, cell with vacuum) on 16 vCPUs (AMD EPYC), summing to 8.6 min.", "r²SCAN+rVV10 relaxation in a fixed cell, 3 runs (spin-polarised, cell with vacuum): from 18 s (24 atoms, 20 k-points, 4 steps) to 72 s (48 atoms, 42 k-points, 2 steps) on 16 vCPUs (AMD EPYC), summing to 2.3 min.", "r²SCAN+rVV10 single point with band energies, 3 runs (spin-polarised): from 10 s (24 atoms, 18 k-points, bands at 1 k-point) to 2.8 min (48 atoms, 90 k-points, bands at 22 k-points, cell with vacuum) on 16 vCPUs (AMD EPYC), summing to 3.3 min.", "HSE06 single point with band energies (24 atoms, 18 k-points, bands at 4 k-points, spin-polarised): 2.1 min on 16 vCPUs (AMD EPYC).", "PBEsol+U single point, 6 runs (24 atoms, 8 k-points, spin-polarised): 15 to 28 s each on 4 vCPUs (AMD EPYC), summing to 2.2 min.", "PBEsol+U search for the lowest filling of the orbitals (24 atoms, 8 k-points, spin-polarised, light settings): 85 s on 4 vCPUs (AMD EPYC).", "HSE06 single point (24 atoms, 18 k-points, spin-polarised): 8.2 min on 16 vCPUs (AMD EPYC).", "HSE06 single point (24 atoms, 16 k-points, spin-polarised, cell with vacuum): 3.2 min on 16 vCPUs (AMD EPYC).", "Together these used 9.8 vCPU-hours.", "These runs were for 2 cuts of its faces together."]}}